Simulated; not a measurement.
{"formula": "IrCuZn3", "space_group": "C2/m", "property": "optical response and colour of a metal", "method": {"name": "r²SCAN", "program": "dft", "known_error": "In our tests on 21 metals, its reflectance near 633 nm missed the measured one by 4 percentage points in the median, but by 19 to 28 in copper, TiN and AuAl₂, and in an earlier test by 38 in VN."}, "notes": ["The spectrum is that of independent particles, without local fields or spin–orbit coupling. The free electrons' damping isn't calculated, but taken as 0.1 eV. The transitions between bands are smeared by 0.1 eV, and their lifetimes, which would smooth peaks and dips, are left out.", "A reflectance is a flat surface's at normal incidence, and the colour is that of its mirror reflection in daylight. They and ε are means over polarisations. The film is free-standing and has that mean ε, and the sunlight is AM1.5G. The sphere is far smaller than the wavelength, and a value for a range is a mean over photon energy.", "r²SCAN puts the filled d bands of Cu too high, so any transitions from them begin too low, in a true metal by some tenths of an eV.", "The lowest plasmon is taken as the first energy at which ε₁ rises through zero with an ε₂ under 2, or under 5 if that zero is sharp. The strongest peak of energy loss can lie far higher. Over 8 eV ε₁ often grazes zero, so the plasmon can be many eV wide, and another zero could have counted. Its energy hasn't been tested against measurement."], "values": {"unscreened_plasma_energy_of_free_electrons_eV": 4.89, "least_unscreened_plasma_energy_over_polarisations_eV": 4.14, "polarisation_of_plasmon_and_onset": "in the direction in which the crystal conducts best", "lowest_plasmon_eV": 15.83, "interband_onset_eV": null, "reflectance_percent": {"450 nm": 51, "550 nm": 56, "633 nm": 57, "650 nm": 58}, "permittivity_at_633_nm": {"ε1": -4.4, "ε2": 19}, "interband_ε2": {"0.5 eV": 64, "0.75 eV": 51, "1 eV": 32, "1.25 eV": 30, "1.5 eV": 26, "2 eV": 18, "3 eV": 11, "5 eV": 9.8}, "plasmonic_quality_−ε1/ε2_at_633_nm": 0.23, "colour_CIELAB": {"L*": 79, "a*": 0, "b*": 4, "C*": 4}, "sunlight_absorbed_by_an_opaque_piece_percent": 39, "daylight_through_a_10_nm_film_percent": 26, "width_of_hyperbolic_range_eV": 0.0, "absorption_of_a_small_sphere_in_water_um2_per_um3": {"400 to 700 nm": 18, "700 to 1350 nm": 5.1}, "mean_interband_ε2_from_800_to_2500_nm": 39}, "structure": {"cell": {"a": 12.38, "b": 4.249, "c": 5.155, "beta": 101.02}, "sites": [["Ir", "4i", 0.1896, 0, 0.1355], ["Cu", "4i", 0.4033, 0, 0.5801], ["Zn", "4i", 0.0024, 0, 0.7503], ["Zn", "4i", 0.205, 0, 0.6387], ["Zn", "4i", 0.3948, 0, 0.0835]], "relaxed_in": "r²SCAN", "starting_structure": "a calculated one from the Alexandria database"}, "ground_state": {"method": "r²SCAN", "program": "dft", "energy_above_hull_meV_per_atom": 69, "magnetic_order": "none"}, "notes_on_the_results": {"notes": ["The free electrons' plasma energy is 4.89 eV (5.5 along b, 4.9 along c and 4.1 perpendicular to the bc plane). The plasmon is given for light polarised in the direction in which the crystal conducts best. That polarisation's ε₁ first rises through zero at 3.12 eV, but with an ε₂ of 10 that is too damped to count as a plasmon. The lowest zero that is sharp, or has little loss, is the plasmon at 15.83 eV.", "Up to 8 eV, the mean ε₂ of the transitions between bands has a local peak of 64 at 0.5 eV. For light polarised in the direction in which the crystal conducts best, the ε₂ of the transitions between bands is already over 1 at 0.3 eV, the lowest energy that is looked at, so no onset is given. A clear window, in which it stays under 1 just above the plasmon, is looked for only where the plasmon lies under 5 eV.", "At 633 nm, depending on the polarisation, the reflectance runs from 52 to 60%, a contrast of 8 points.", "The absorption of a small sphere of it in water has no strong, clear peak between 0.5 and 5 eV, but rises to 53 μm² per μm³ by 5 eV. The sphere's plasmon needs ε₁ near −3.5 and a small ε₂.", "From 3.12 eV to 4.87 eV, ε₁ is negative for one polarisation and positive for another, and that is the widest of several such stretches. But to count as hyperbolic it has to be larger in size than ε₂ in both, and no such range is 0.05 eV wide. Within that stretch it comes nearest at 3.63 eV, where ε is −2.0 + 9.4i at 38° from c and 2.0 + 9.4i at 27° from a."]}, "run_times": {"this_property": ["r²SCAN single point with independent-particle optics (10 atoms, 480 k-points, 240-point k-mesh for the optics, 126 bands, k·p interpolation between the k-points): 50 s on 16 vCPUs (Intel Xeon)."]}}